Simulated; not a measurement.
{"formula": "Y2FeRuO7", "space_group": "Imma", "property": "Bader charges", "method": {"name": "r²SCAN+U (U = 2.5 eV on Fe), with Bader's analysis of the density", "program": "our DFT code", "known_error": "In our tests on over 100 crystals, our DFT code's and VASP's mean charges of an element differed by 0.01 e in the median, and by about 0.3 e at most, in perchlorates, where our DFT code's match a calculation with all the electrons."}, "notes": ["Sites are numbered by element in the order of the structure's list, and are given only where an element's atoms differ by 0.05 e or more.", "A Bader charge is not an oxidation state: in a salt it's usually smaller, and in an alloy it also counts how the atoms share the space.", "Our own script averages the atoms' charges, and gives any maximum of the density on a bond between two like atoms of a non-metal or metalloid to those atoms.", "Electrons between the atoms, as in an electride, count as an atom's unless the density has a maximum there.", "The remaining notes are on the crystal's structure and ground state.", "r²SCAN+U can choose the wrong magnetic order, or give one to a crystal that really has none."], "caution": "The crystal's structure or ground state is in some doubt; see the notes after the results.", "values": {"mean_charges_e": {"Y": 2.27, "Fe": 1.96, "Ru": 2.15, "O": -1.23}, "charges_of_unlike_sites_e": {"O1": -1.45, "O2": -1.13, "O3": -1.32, "O4": -1.19}, "mean_basin_volumes_Å3": {"Y": 12.1, "Fe": 7.7, "Ru": 10.0, "O": 12.6}}, "structure": {"cell": {"a": 7.118, "b": 7.208, "c": 10.143}, "sites": [["Y", "4a", 0, 0, 0], ["Y", "4c", 0.25, 0.25, 0.25], ["Fe", "4d", 0.25, 0.25, 0.75], ["Ru", "4b", 0, 0, 0.5], ["O", "4e", 0, 0.25, 0.1264], ["O", "4e", 0, 0.25, 0.4199], ["O", "4e", 0, 0.25, 0.84], ["O", "16j", 0.2019, 0.0368, 0.625]], "relaxed_in": "r²SCAN+U (U = 2.5 eV on Fe)", "starting_structure": "a guess, made by putting other elements into another crystal's structure, and relaxing or resizing it with learned potentials"}, "ground_state": {"method": "r²SCAN+U", "program": "our DFT code", "energy_above_hull_meV_per_atom": 0, "magnetic_order": "ferrimagnetic"}, "notes_on_the_results": {"notes": ["The remaining notes are on the crystal's structure and ground state.", "The crystal comes out as a metal with its U, which suits insulators: a U favours moments, and an order of charges or orbitals that would open a gap can be missed.", "The ground state leaves out spin–orbit coupling, which is strong on Ru, and can change or remove the moments, and with them the order and any gap."]}, "run_times": {"this_property": ["Our DFT code, r²SCAN+U single point with Bader charges (22 atoms, 7×7×7 k-mesh, spin-polarised): 73 s on 16 vCPUs (AMD EPYC)."]}}